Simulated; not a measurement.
{"formula": "Zn2VO4", "space_group": "Imma", "property": "effective masses", "method": {"name": "r²SCAN+U without spin–orbit coupling or phonons, as the bare bands' conductivity masses, averaged over each edge's carriers at 300 K", "program": "The DFT code and BoltzTraP2 26.3.1"}, "notes": ["A carrier's mass is the harmonic mean over directions.", "The distance to the next band is the least at one k-point, among the states within 0.1 eV of the edge.", "The masses are averaged over magnetic domains.", "The moments are held in their order, which a real crystal may have lost at 300 K. Another order, even of nearly the same energy, can halve or double a heavy mass.", "These masses can depend strongly on the U, and with the same U two codes differed by a quarter in one of our tests. Real carriers in such a crystal may hop as small polarons, which are left out.", "The remaining notes are on the crystal's structure and ground state.", "r²SCAN+U can choose the wrong magnetic order, or give one to a crystal that really has none.", "A U can give moments to a compound with one d electron that really has none, as it does the metal SrVO₃, and VO₂, whose ions really pair."], "caution": "Some of these results are doubtful; see the notes after them.", "structure": {"cell": {"a": 5.928, "b": 5.934, "c": 8.406}, "sites": [["Zn", "4a", 0, 0, 0], ["Zn", "4e", 0, 0.25, 0.6174], ["V", "4c", 0.25, 0.25, 0.25], ["O", "8h", 0, 0.0259, 0.2534], ["O", "8i", 0.2388, 0.25, 0.0271]], "relaxed_in": "r²SCAN+U (U = 1 eV on V)", "starting_structure": "a calculated one from the Materials Project"}, "values": {"electron_mass_mₑ": 5.6, "electron_masses_by_direction_mₑ": {"along c": 3.5, "along a": 6.9, "along b": 9.2}, "electron_density_of_states_mass_mₑ": 9.8, "effective_density_of_conduction_states_at_300_K_per_cm3": 7.7e+20, "distance_to_the_next_conduction_band_of_its_spin_eV": 0.0, "hole_mass_mₑ": 5.5, "hole_masses_by_direction_mₑ": {"along a": 2.3, "along b": 14, "along c": 25}, "hole_density_of_states_mass_mₑ": 11, "effective_density_of_valence_states_at_300_K_per_cm3": 8.8e+20, "distance_to_the_next_valence_band_of_its_spin_eV": 0.0}, "ground_state": {"method": "r²SCAN+U", "program": "dft", "energy_above_hull_meV_per_atom": 20, "magnetic_order": "antiferromagnetic"}, "notes_on_the_results": {"notes": ["The gap of these bands, 1.31 eV, is well under HSE06's, 2.94, but HSE06 can overstate the gaps of such compounds, so either may be the nearer.", "The magnetic cell is twice as large as the crystal's primitive cell. That folds the bands, so the next band can be the same one, brought from another wavevector."], "on_the_method": {"known_error": "We have no test on magnets or on bands as narrow as its electrons' and holes', whose masses depend strongly on the functional and the U, and whose real carriers often hop as small polarons."}}, "run_times": {"this_property": ["r²SCAN+U single point with band energies, 6 runs (28 atoms, 192 k-points, spin-polarised): from 55 s (bands at 57 k-points) to 7.0 min (bands at 320 k-points) on 16 vCPUs, summing to 17 min.", "BoltzTraP2, band interpolation and Boltzmann transport (28 atoms, 12 bands, 569 irreducible k-points): 13 s on 4 vCPUs (AMD EPYC).", "Together these used 4.6 vCPU-hours."]}}